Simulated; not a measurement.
{"formula": "Sr2MgN2", "space_group": "Ibam", "property": "elastic stiffness", "method": {"name": "r²SCAN, from the stresses under strains of about 1% with the atoms relaxed, at 0 K", "program": "dft", "known_error": "In our tests of r²SCAN on semiconductors and insulators without moments, the bulk modulus was typically 6% from the measured one (167 crystals), and the shear modulus 4%, mostly too high (57)."}, "notes": ["The constants are the independent ones, in Voigt's notation, with x along a and y in the plane of a and b.", "The remaining notes are on the crystal's structure and ground state.", "The gap in r²SCAN is typically 20 to 30% too narrow, by our tests."], "values": {"bulk_modulus_GPa": null, "shear_modulus_GPa": null, "young_modulus_GPa": null, "poisson_ratio": null, "elastically_stable": false, "elastic_constants_GPa": {"C11": 119, "C12": 74.9, "C13": 44.2, "C22": 170, "C23": 40.2, "C33": 122, "C44": -12.2, "C55": -2.4, "C66": 53.4}, "density_g_per_cm3": 4.43}, "structure": {"cell": {"a": 6.058, "b": 10.223, "c": 5.507}, "sites": [["Sr", "8j", 0.1418, 0.35, 0], ["Mg", "4a", 0, 0, 0.25], ["N", "8j", 0.2138, 0.1029, 0]], "relaxed_in": "r²SCAN", "starting_structure": "a calculated one from the Alexandria database"}, "ground_state": {"method": "r²SCAN", "program": "dft", "energy_above_hull_meV_per_atom": 70, "magnetic_order": "none"}, "notes_on_the_results": {"notes": ["The crystal is mechanically unstable, and has no moduli: the strain ε₄ lowers its energy."]}, "run_times": {"this_property": ["r²SCAN relaxation in a fixed cell for the elastic constants, 6 runs (10 atoms, 128 k-points): from 9 s to 11 s (both of those: 5 steps) on 16 vCPUs (AMD EPYC), summing to 60 s.", "r²SCAN relaxation in a fixed cell for the elastic constants (10 atoms, 128 k-points, 2 steps): 12 s on 4 vCPUs (AMD EPYC).", "Together these used 17 vCPU-minutes."]}}